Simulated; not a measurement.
{"formula": "Sc4MgPd5", "space_group": "P4/mmm", "property": "vacancy", "of": {"defect": "Mg vacancy", "charge": 0}, "method": {"name": "r²SCAN supercell, relaxed in a fixed cell", "program": "dft", "known_error": "In 25 pure metals the vacancy's energy was 0.3 eV from the measured one on average and up to 1.1 eV off; no alloy or metallic compound was checked, and of magnetic compounds only two oxides, whose O vacancies were 0.3 and 0.9 eV too high."}, "notes": ["It is in a supercell of 80 atoms that repeats every 9.3 Å.", "In the compound the chemical potential of Mg is at most its element's, and wherever it is lower, the vacancy costs less by as much."], "structure": {"cell": {"a": 3.279, "c": 16.243}, "sites": [["Sc", "2g", 0, 0, 0.1939], ["Sc", "2g", 0, 0, 0.3978], ["Mg", "1a", 0, 0, 0], ["Pd", "1d", 0.5, 0.5, 0.5], ["Pd", "2h", 0.5, 0.5, 0.0962], ["Pd", "2h", 0.5, 0.5, 0.2954]], "relaxed_in": "r²SCAN", "starting_structure": "a calculated one from the Alexandria database"}, "values": {"formation_energy_with_its_atom_put_in_its_element_eV": 1.96, "the_same_with_no_atom_moved_eV": 2.06, "element_as": "hcp Mg (space group P6_3/mmc)", "change_of_net_moment_muB": 0.0}, "ground_state": {"method": "r²SCAN", "program": "dft", "energy_above_hull_meV_per_atom": 0, "magnetic_order": "none"}, "notes_on_the_results": {"notes": ["Relaxing moves the nearest atoms: 8 Pd by 0.02 Å outwards; 2 Sc by 0.16 Å inwards; 4 Mg by 0.03 Å inwards.", "A learned potential (PET-OMat) gave DFT its first guess, and found no other low minimum by pushing the atoms around this vacancy."]}, "run_times": {"this_property": ["The learned potential PET-OMat, relaxations of a supercell with a vacancy (79 atoms, 1 defect position): 30 s on 16 vCPUs (AMD EPYC).", "r²SCAN relaxation in a fixed cell, 2 runs (18 k-points): 37 s (79 atoms, 5 steps) and 37 s (80 atoms, 4 steps) on 16 vCPUs (AMD EPYC).", "r²SCAN single point, 4 runs (79 atoms): from 24 s (18 k-points) to 88 s (100 k-points) on 16 vCPUs, summing to 3.6 min.", "r²SCAN single point, 2 runs (10 atoms): 21 s (144 k-points) and 23 s (800 k-points) on 4 vCPUs.", "Together these used 89 vCPU-minutes.", "Its runs, timed or not, include those on the perfect crystal, but not any shared ones behind its element's energy."]}}